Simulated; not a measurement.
{"formula": "Mg5ZnIn4", "space_group": "P4/mmm", "property": "plasma frequency and Fermi velocity", "method": {"name": "r²SCAN", "program": "The DFT code and BoltzTraP2 26.3.1", "known_error": "In our tests on 28 metals, its plasma frequencies missed the measured ones by 13% in the median and were mostly too high, most of all in the magnets Fe and FeSn, at 1.7 and 2.6 times the measured."}, "notes": ["BoltzTraP2 interpolated the bands from 4340 irreducible k-points. The sums over the Fermi surface are at 300 K, without spin–orbit coupling. The plasma frequency is Drude's, unscreened. All electrons are taken to have one mean free path λ, which isn't calculated. Correlations that make electrons heavier are left out."], "caution": "The crystal's structure or ground state is in some doubt; see the notes after the results.", "values": {"plasma_frequency_eV": 8.61, "rms_fermi_velocity_1e5_m_per_s": 13.1, "resistivity_times_mean_free_path_1e-16_ohm_m2": 9.2, "lowest_plasma_frequency_eV": 7.88, "highest_plasma_frequency_eV": 8.95, "resistivity_times_mean_free_path_along_best_axis_1e-16_ohm_m2": 8.7, "resistivity_times_mean_free_path_along_worst_axis_1e-16_ohm_m2": 10.4}, "structure": {"cell": {"a": 3.185, "c": 21.337}, "sites": [["Mg", "1a", 0, 0, 0], ["Mg", "2g", 0, 0, 0.208], ["Mg", "2g", 0, 0, 0.4181], ["Zn", "1d", 0.5, 0.5, 0.5], ["In", "2h", 0.5, 0.5, 0.104], ["In", "2h", 0.5, 0.5, 0.3118]], "relaxed_in": "r²SCAN", "starting_structure": "a calculated one from the Alexandria database"}, "ground_state": {"method": "r²SCAN", "program": "dft", "energy_above_hull_meV_per_atom": 24, "magnetic_order": "none"}, "notes_on_the_results": {"notes": ["The plasma frequency is 8.95 eV in the ab plane and 7.88 along c, with a root mean square of 8.61. On their own k-mesh, these sums have 0.36 states per eV and atom at the Fermi level.", "The resistivity times λ is 8.70 × 10⁻¹⁶ Ω m² in the ab plane and 10.4 along c, with a harmonic mean of 9.20.", "The remaining notes are on the crystal's structure and ground state.", "The crystal's relaxation moved far from the starting structure."]}, "run_times": {"this_property": ["r²SCAN single point with band energies (10 atoms, 196 k-points, bands at 57 k-points): 13 s on 4 vCPUs (Intel Xeon).", "r²SCAN single point with band energies, 12 runs (10 atoms, 196 k-points): from 7 s (bands at 108 k-points) to 71 s (bands at 320 k-points) on 16 vCPUs (Intel Xeon), summing to 5.8 min.", "BoltzTraP2, band interpolation and Boltzmann transport, 5 runs (10 atoms, 8 bands): from 14 s (108 irreducible k-points) to 26 s (1,554 irreducible k-points) on 4 vCPUs (Intel Xeon), summing to 88 s.", "BoltzTraP2, band interpolation and Boltzmann transport (10 atoms, 8 bands, 4,340 irreducible k-points): 1.7 min on 32 vCPUs (AMD EPYC).", "Together these used 2.6 vCPU-hours."]}}